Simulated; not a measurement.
{"formula": "Mn4GaAl3", "space_group": "Pmmm", "property": "plasma frequency and Fermi velocity", "method": {"name": "r²SCAN", "program": "The DFT code and BoltzTraP2 26.3.1", "known_error": "In our tests on 28 metals, its plasma frequencies missed the measured ones by 13% in the median and were mostly too high, most of all in the magnets Fe and FeSn, at 1.7 and 2.6 times the measured."}, "notes": ["BoltzTraP2 interpolated the bands from 405 irreducible k-points. The sums over the Fermi surface are at 300 K, without spin–orbit coupling. The plasma frequency is Drude's, unscreened. All electrons are taken to have one mean free path λ, which isn't calculated. Correlations that make electrons heavier are left out.", "These are the figures of the magnetic order that is given, and can change much with that order.", "The remaining notes are on the crystal's structure and ground state.", "r²SCAN can give a metal moments that are too large, or that the real one lacks, and can choose the wrong order.", "r²SCAN's large moments on Mn made several metals' volumes over 5% too large in our tests."], "caution": "The crystal's structure or ground state is in some doubt; see the notes after the results.", "structure": {"cell": {"a": 3.614, "b": 3.927, "c": 7.858}, "sites": [["Mn", "1a", 0, 0, 0], ["Mn", "1c", 0, 0, 0.5], ["Mn", "2r", 0, 0.5, 0.2491], ["Ga", "1f", 0.5, 0.5, 0], ["Al", "1h", 0.5, 0.5, 0.5], ["Al", "2s", 0.5, 0, 0.252]], "relaxed_in": "r²SCAN", "starting_structure": "a calculated one from the Alexandria database"}, "values": {"plasma_frequency_eV": 3.74, "rms_fermi_velocity_1e5_m_per_s": 4.57, "resistivity_times_mean_free_path_1e-16_ohm_m2": 17.5, "lowest_plasma_frequency_eV": 2.64, "highest_plasma_frequency_eV": 5.14, "resistivity_times_mean_free_path_along_best_axis_1e-16_ohm_m2": 10.2, "resistivity_times_mean_free_path_along_worst_axis_1e-16_ohm_m2": 29.6}, "ground_state": {"method": "r²SCAN", "program": "dft", "energy_above_hull_meV_per_atom": 0, "magnetic_order": "antiferromagnetic"}, "notes_on_the_results": {"notes": ["The plasma frequency is 5.14 eV along a, 2.91 along b and 2.64 along c, with a root mean square of 3.74.", "The resistivity times λ is 10.2 × 10⁻¹⁶ Ω m² along a, 25.7 along b and 29.6 along c, with a harmonic mean of 17.5.", "The remaining notes are on the crystal's structure and ground state.", "Against the structure on which the magnetic orders were first compared, the lowest one's relaxation strains the crystal by up to 2.9%."]}, "run_times": {"this_property": ["r²SCAN single point with band energies, 5 runs (16 atoms, 400 k-points, spin-polarised): from 16 s (bands at 72 k-points) to 40 s (bands at 405 k-points) on 16 vCPUs (AMD EPYC), summing to 2.5 min.", "BoltzTraP2, band interpolation and Boltzmann transport, 3 runs (16 atoms, 20 bands): from 7 s (166 irreducible k-points) to 8 s (405 irreducible k-points) on 4 vCPUs (AMD EPYC), summing to 23 s.", "Together these used 42 vCPU-minutes."]}}